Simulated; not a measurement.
{"formula": "C8H8K2O8Zn", "space_group": "C2/c", "property": "effective masses", "method": {"name": "r²SCAN+rVV10 without spin–orbit coupling or phonons, as the bare bands' conductivity masses, averaged over each edge's carriers at 300 K", "program": "The DFT code and BoltzTraP2 26.3.1"}, "notes": ["A carrier's mass is the harmonic mean over directions.", "The distance to the next band is the least at one k-point, among the states within 0.1 eV of the edge.", "A density-of-states mass gives the effective density of states at 300 K, and can lie under the conductivity mass where a band isn't parabolic.", "Values are capped at 50 mₑ. A heavier mass is only rough, and the interpolation's noise can make it far too light.", "Coordinates of k are in the reciprocal axes of the conventional cell.", "The remaining notes are on the crystal's structure and ground state.", "The gap in r²SCAN+rVV10 is typically 20 to 30% too narrow, by our tests."], "caution": "Some of these results are doubtful; see the notes after them.", "values": {"electron_mass_mₑ": 4.7, "electron_masses_by_direction_mₑ": {"at 11° from a": 2.0, "at 11° from the normal to the ab plane": 7.9, "along b": "over 50"}, "electron_density_of_states_mass_mₑ": 8.9, "effective_density_of_conduction_states_at_300_K_per_cm3": 6.6e+20, "conduction_bottom_at": "near k = (0.06, 1, 0.42)", "distance_to_the_next_conduction_band_eV": 0.0, "hole_mass_mₑ": 15, "hole_masses_by_direction_mₑ": {"along [10−1]": 5.8, "at 14° from [101]": 40, "along b": "over 50"}, "hole_density_of_states_mass_mₑ": 11, "effective_density_of_valence_states_at_300_K_per_cm3": 9.5e+20, "valence_top_at": "zone-boundary point k = (0.5, 0.5, −0.5)", "distance_to_the_next_valence_band_eV": 0.0}, "structure": {"cell": {"a": 9.197, "b": 21.076, "c": 7.4, "beta": 124.32}, "sites": [["K", "4e", 0, 0.0338, 0.25], ["K", "4e", 0, 0.4511, 0.25], ["Zn", "4e", 0, 0.8621, 0.25], ["H", "8f", 0.1108, 0.3574, 1.0013], ["H", "8f", 0.121, 0.3018, 0.4721], ["H", "8f", 0.1588, 0.3119, 0.8434], ["H", "8f", 0.1659, 0.2075, 0.2969], ["C", "8f", 0.0963, 0.356, 0.8443], ["C", "8f", 0.1773, 0.1728, 0.5729], ["C", "8f", 0.199, 0.4116, 0.8396], ["C", "8f", 0.2482, 0.2151, 0.4745], ["O", "8f", 0.09, 0.1997, 0.6379], ["O", "8f", 0.1344, 0.446, 0.6754], ["O", "8f", 0.1451, 0.0783, 0.9888], ["O", "8f", 0.2048, 0.1145, 0.5849]], "relaxed_in": "r²SCAN+rVV10", "starting_structure": "a measured one from the Crystallography Open Database"}, "ground_state": {"method": "r²SCAN+rVV10", "program": "dft", "energy_above_hull_meV_per_atom": 89, "magnetic_order": "none"}, "notes_on_the_results": {"notes": ["Electrons, whose edge lies at a point near k = (0.06, 1, 0.42): 1.97 mₑ at 11° from a, 7.92 at 11° from the normal to the ab plane and 95 along b, with a harmonic mean of 4.66. Their density-of-states mass, with all bands and valleys, is 8.87 mₑ. At the edge's own wavevector, the next band lies 0.03 eV higher. Among the states within 0.1 eV of the edge, that vertical distance falls to zero.", "Holes, whose edge lies at the zone-boundary point k = (0.5, 0.5, −0.5): 5.76 mₑ along [10−1], 40.2 at 14° from [101] and 140 along b, with a harmonic mean of 14.6. Their density-of-states mass, with all bands and valleys, is 11.3 mₑ. At the edge's own wavevector, the next band lies 0.12 eV lower. Among the states within 0.1 eV of the edge, that vertical distance falls to zero."], "on_the_method": {"known_error": "We have no test on bands as narrow as its electrons' and holes', whose masses depend strongly on the functional, and whose real carriers often hop as small polarons."}}, "run_times": {"this_property": ["r²SCAN+rVV10 single point with band energies, 6 runs (54 atoms, 20 k-points): from 11 s (bands at 2 k-points) to 62 s (bands at 320 k-points) on 16 vCPUs (AMD EPYC), summing to 3.9 min.", "BoltzTraP2, band interpolation and Boltzmann transport (54 atoms, 14 bands, 511 irreducible k-points): 6 s on 4 vCPUs (AMD EPYC).", "Together these used 62 vCPU-minutes."]}}